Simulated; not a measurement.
{"formula": "TiCoSb", "space_group": "F-43m", "property": "the elastic constants, and the bulk, shear and Young's moduli, in a hybrid", "method": {"name": "small strains in a hybrid, starting from the crystal as relaxed in B3LYP", "program": "dft", "run_in": "B3LYP", "as_run": ["The DFT code strained the relaxed crystal in B3LYP. Its stresses are corrected for a coarse k-mesh by runs of r²SCAN."], "in_general": "The crystal is strained slightly along each independent direction, in the hybrid that relaxed it and its own magnetic order. Each cell's atoms are relaxed on a coarse k-mesh, and r²SCAN's change of stress on a fine one corrects for that, except in a magnetic or correlated insulator, or where a strain nearly closes r²SCAN's gap. The moduli are Hill's means at 0 K. The DFT code relaxes the crystal and each strained cell's atoms, and gives the stresses. Our own scripts combine them and fit the constants."}, "notes": ["The DFT code strained the relaxed crystal in B3LYP. Its stresses are corrected for a coarse k-mesh by runs of r²SCAN."], "values": {"bulk_modulus_in_GPa": 145, "shear_modulus_in_GPa": 76, "Young's_modulus_in_GPa": 194}, "structure": {"cell": {"a": 5.892}, "sites": [["Ti", "4a", 0, 0, 0], ["Co", "4c", 0.25, 0.25, 0.25], ["Sb", "4b", 0.5, 0.5, 0.5]], "relaxed_in": "B3LYP", "starting_structure": "a calculated one from the Materials Project"}, "notes_on_the_results": {"notes": ["Elastic constants in GPa (atoms relaxed under strains of about 1%): C₁₁ = 267, C₁₂ = 84.0, C₄₄ = 67.4.", "A polycrystal, by Hill's mean: bulk modulus 145 GPa, shear modulus 76.1 GPa, Young's modulus 194 GPa, Poisson's ratio 0.28.", "Held at the hybrid's lattice and not its own, and with its atoms relaxed, r²SCAN gives a bulk modulus of 141 GPa and a shear modulus of 80.6 GPa."]}, "run_times": {"this_calculation": ["r²SCAN relaxation in a fixed cell for the elastic constants, 3 runs (3 atoms, 7×7×7 k-mesh): from 4 s (1 step) to 8 s (3 steps) on 4 vCPUs (AMD EPYC), summing to 20 s.", "B3LYP relaxation in a fixed cell for the elastic constants, 2 runs (3 atoms, 5×5×5 k-mesh, 3 steps): 7 to 14 s each on 16 vCPUs.", "r²SCAN single point for the elastic constants, 4 runs (3 atoms): from 4 s (5×5×5 k-mesh) to 5 s (7×7×7 k-mesh) on 4 vCPUs (AMD EPYC), summing to 18 s.", "Together these used 8.1 vCPU-minutes."]}}